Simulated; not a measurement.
{"formula": "RbAgSe4", "space_group": "P2_12_12_1", "property": "effective masses", "method": {"name": "r²SCAN+rVV10 without spin–orbit coupling or phonons, as the bare bands' conductivity masses, averaged over each edge's carriers at 300 K", "program": "The DFT code and BoltzTraP2 26.3.1", "known_error": "In our tests against HSE06 with spin–orbit coupling, r²SCAN's mean masses were 8% off for the electrons of 12 semiconductors and 13% off for the holes of nine, which were mostly too light."}, "notes": ["A carrier's mass is the harmonic mean over directions.", "The distance to the next band is the least at one k-point, among the states within 0.1 eV of the edge.", "Spin–orbit coupling splits a degenerate valence top, and can make the holes' density-of-states mass lighter.", "Coordinates of k are in the reciprocal axes of the conventional cell.", "The remaining notes are on the crystal's structure and ground state.", "r²SCAN+rVV10 puts Cu's and Ag's filled d levels too high, so such a compound's gap is typically 0.6 to 1.1 eV too narrow, and can close."], "structure": {"cell": {"a": 5.765, "b": 8.852, "c": 13.274}, "sites": [["Rb", "4a", 0.1654, 0.055, 0.3388], ["Ag", "4a", 0.0353, 0.1349, 0.0661], ["Se", "4a", 0.0873, 0.5799, 0.9227], ["Se", "4a", 0.1301, 0.6825, 0.6153], ["Se", "4a", 0.135, 0.3626, 0.8168], ["Se", "4a", 0.1917, 0.8617, 0.1034]], "relaxed_in": "r²SCAN+rVV10", "starting_structure": "a measured one from the Crystallography Open Database"}, "values": {"electron_mass_mₑ": 0.85, "electron_masses_by_direction_mₑ": {"along a": 0.42, "along c": 1.5, "along b": 2.0}, "electron_density_of_states_mass_mₑ": 1.6, "effective_density_of_conduction_states_at_300_K_per_cm3": 5e+19, "conduction_bottom_at": "near k = (0.47, 0.04, 0.06)", "distance_to_the_next_conduction_band_eV": 0.0, "hole_mass_mₑ": 2.3, "hole_masses_by_direction_mₑ": {"along a": 1.3, "along c": 2.1, "along b": 10}, "hole_density_of_states_mass_mₑ": 4.9, "effective_density_of_valence_states_at_300_K_per_cm3": 2.7e+20, "valence_top_at": "zone-boundary point k = (0.5, 0.5, 0)", "distance_to_the_next_valence_band_eV": 0.0}, "ground_state": {"method": "r²SCAN+rVV10", "program": "dft", "energy_above_hull_meV_per_atom": 0, "magnetic_order": "none"}, "notes_on_the_results": {"notes": ["The valence band comes within 0.02 eV of its top at a point near k = (0.47, 0.04, 0.06) too.", "Two bands meet at the valence top, to within 5 meV."]}, "run_times": {"this_property": ["r²SCAN+rVV10 single point with band energies, 6 runs (24 atoms, 16 k-points): from 25 s (bands at 26 k-points) to 3.8 min (bands at 320 k-points) on 16 vCPUs (AMD EPYC), summing to 13 min.", "r²SCAN+rVV10 single point with band energies (24 atoms, 16 k-points, bands at 2 k-points): 28 s on 4 vCPUs (AMD EPYC).", "BoltzTraP2, band interpolation and Boltzmann transport (24 atoms, 8 bands, 484 irreducible k-points): 9 s on 4 vCPUs (AMD EPYC).", "Together these used 3.6 vCPU-hours."]}}